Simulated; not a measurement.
{"formula": "Cd4Te3S", "space_group": "Pmn2_1", "property": "piezoelectric response", "method": {"name": "r²SCAN+rVV10, from the Berry phases and stresses of strained cells, the Born charges and the vibrations at Γ, at 0 K, with the response to a field in r²SCAN", "program": "dft", "known_error": "In our tests of r²SCAN on three crystals like wurtzite, d₃₃ was 2 to 20% from the measured one, and a soft crystal's coefficients, or those whose electrons' and atoms' parts largely cancel, can be much further off."}, "notes": ["The coefficients are the independent ones of one domain, in Voigt's notation, with x along a and y in the plane of a and b. e is for a held strain, and d for a free crystal. Both change sign in the inverted crystal.", "The values leave out spin–orbit coupling.", "The remaining notes are on the crystal's structure and ground state.", "The gap in r²SCAN+rVV10 is typically 20 to 30% too narrow, by our tests.", "With spin–orbit coupling a gap in r²SCAN+rVV10 is usually too narrow, so it needn't be nearer the real one than the gap without."], "caution": "Some of these results are doubtful; see the notes after them.", "structure": {"cell": {"a": 8.967, "b": 7.758, "c": 7.35}, "sites": [["Cd", "2a", 0, 0.1373, 0], ["Cd", "2a", 0, 0.8262, 0.4629], ["Cd", "4b", 0.2339, 0.6756, 0.0019], ["Te", "2a", 0, 0.1593, 0.6167], ["Te", "4b", 0.248, 0.3298, 0.1184], ["S", "2a", 0, 0.8284, 0.1166]], "relaxed_in": "r²SCAN+rVV10", "starting_structure": "a calculated one from the Alexandria database"}, "values": {"largest_longitudinal_e_C_per_m2": 0.19, "largest_longitudinal_d_pC_per_N": 4.6, "largest_shear_d_pC_per_N": 9.1, "size_of_hydrostatic_d_pC_per_N": 0.6, "largest_longitudinal_g_mV_m_per_N": 49.0, "largest_thickness_coupling_k2_percent": 0.5, "largest_shear_thickness_coupling_k2_percent": 1.2, "largest_clamped_film_e31f_C_per_m2": 0.21, "largest_harvesting_figure_GPa": 0.47, "e_C_per_m2": {"e15": 0.1, "e24": 0.1, "e31": 0.12, "e32": 0.13, "e33": -0.19}, "d_pC_per_N": {"d15": 8.7, "d24": 9.1, "d31": 2.4, "d32": 2.9, "d33": -4.6}, "elastic_constants_GPa": {"C11": 65.9, "C12": 39.9, "C13": 33.5, "C22": 65.5, "C23": 33.0, "C33": 77.9, "C44": 11.5, "C55": 11.7, "C66": 12.9}}, "ground_state": {"method": "r²SCAN+rVV10", "program": "dft", "energy_above_hull_meV_per_atom": 14, "magnetic_order": "none"}, "notes_on_the_results": {"notes": ["The longitudinal e is largest in size along c, at −0.19 C/m². Of that, +0.68 comes from the electrons with the atoms held, and −0.87 from the atoms' shifts.", "A plate's most nearly longitudinal thickness vibration has a coupling k² of up to 0.5%, with the plate's normal along c. Along it, the static permittivity with the cell held is 10.5, and the stiffness against stretching is 78 GPa. A shear thickness vibration's k² is up to 1.2%, with the normal along (x, y, z) = (0.00, 0.52, 0.86). Its motion is along (x, y, z) = (0.00, 0.91, −0.41), with an e of 0.14 C/m² in size and a stiffness at zero field of 16.9 GPa. The static permittivity along that normal is 10.3.", "In a film that its substrate holds in the plane, the transverse coefficient e₃₁,f, which is the charge on its faces for a stretch in the plane, is up to 0.21 C/m² in size, with the film's normal along c. With that normal, e₃₁,f is +0.21 C/m² for a stretch along (x, y, z) = (0.00, 1.00, 0.00), against +0.20 for one across that. Of the +0.21, −0.62 comes from the electrons with the atoms held, and +0.83 from the atoms' shifts. The harvesting figure e₃₁,f²/ε is up to 0.47 GPa, with the normal along c, where the film's relative permittivity is 10.5.", "In size, the largest longitudinal d is 4.6 pC/N, along c. The largest voltage coefficient g of a plate with electrodes on its faces, which is d over the free crystal's permittivity, both along its normal, is 49.0 mV m/N, along c. The largest shear coefficient of any cut is 9.1 pC/N in size, with the field along b, and the shear in a plane that contains the field. The hydrostatic coefficient, which is the polarisation that an equal pressure on all sides gives, is 0.6 pC/N in size. For a field along the polar axis, in whichever sense gives the larger result, the least of the three principal strain coefficients is −2.9 pC/N.", "The electrons' and the atoms' parts largely cancel, so e and the figures that follow from it are rough.", "The remaining notes are on the crystal's structure and ground state.", "The ground state's band edges weren't searched for again with spin–orbit coupling, so its gap with that may be too wide."]}, "run_times": {"this_property": ["r²SCAN+rVV10 finite-difference Γ-point phonons with their ground state (16 atoms, 54 k-points): 4.6 min on 16 vCPUs (AMD EPYC).", "r²SCAN DFPT permittivity and Born charges with their ground state (16 atoms, 54 k-points, 250-point k-mesh for the density and further k-points of its own for the field's response): 5.6 min on 16 vCPUs (AMD EPYC).", "r²SCAN+rVV10 single point with Berry-phase polarisation, 7 runs (16 atoms, 100 k-points): 23 to 31 s each on 16 vCPUs (AMD EPYC), summing to 3.2 min.", "Together these used 3.6 vCPU-hours."]}}